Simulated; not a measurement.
{"formula": "Sc4Nb2In3N3", "space_group": "C2/c", "property": "orbital make-up of the electronic states", "method": {"name": "r²SCAN, with Löwdin's projections of the states", "program": "our DFT code", "known_error": "In our tests on 61 crystals, our DFT code and VASP agreed within 0.05 eV on a centre and 1 point on a share nine times in ten, but another choice of orbitals often changes a share by 10 to 60% of itself, and typically moves a centre by 0.1 eV, or by 0.3 for an early metal's d and 0.7 for a metal's p."}, "notes": ["Our DFT code projects the states on free atoms' orbitals, made orthogonal by Löwdin's method, and our own script averages over energy, so counts and shares are approximate.", "A shell's centre is the mean energy of the middle 80% of its filled states, over all its element's atoms, and its marks are the means around their 10% and 90% points. Its count includes its share of the bonds, so a formally empty shell has one too.", "What a shell has below the lowest energy that is counted, as in the 2s bands of N, O and F, is left out, so its count can be short.", "Energies are from the Fermi level, and states are counted down to −12 eV, or −17 for In 5s. A shell may have gaps between its marks, so its centre is a mean and needn't be a level. Weight in a distant band can pull a mark far out, and the centre too.", "Densities of states are of both spins, and are converged to about 5%, except beside narrow peaks and in dips. Those at the Fermi level are averaged over about 0.1 eV, so beside a steep edge they take in its tail.", "The rest of the states lies in shells that aren't named, such as most elements' outer s, or in no orbital, as between the atoms. Most metals' empty p shells aren't projected on, so their neighbours' counts and shares take in part of that weight.", "The d shell of Sc is wide enough to take in part of the neighbours' states, so its weight in the filled states and at the Fermi level can be too high.", "These states are calculated without spin–orbit coupling, which would split In 5p."], "structure": {"cell": {"a": 9.715, "b": 5.651, "c": 14.728, "beta": 102.52}, "sites": [["Sc", "8f", 0.1113, 0.0803, 0.0836], ["Sc", "8f", 0.221, 0.0849, 0.4164], ["Nb", "8f", 0.0581, 0.418, 0.9265], ["In", "4e", 0, 0.8942, 0.25], ["In", "8f", 0.1567, 0.4248, 0.2497], ["N", "4c", 0.25, 0.25, 0], ["N", "8f", 0.0848, 0.2446, 0.4999]], "relaxed_in": "r²SCAN", "starting_structure": "a calculated one from the Open Quantum Materials Database"}, "values": {"filled_shells": {"Sc 3d": {"electrons_per_atom": 1.7, "centre_eV": -2.65, "lower_mark_eV": -5.6, "upper_mark_eV": -0.6}, "Nb 4d": {"electrons_per_atom": 3.9, "centre_eV": -2.73, "lower_mark_eV": -5.8, "upper_mark_eV": -0.7}, "In 5s": {"electrons_per_atom": 1.2, "centre_eV": -5.58, "lower_mark_eV": -8.4, "upper_mark_eV": -2.3}, "In 5p": {"electrons_per_atom": 2.3, "centre_eV": -2.69, "lower_mark_eV": -6.7, "upper_mark_eV": -1.0}, "N 2p": {"electrons_per_atom": 4.1, "centre_eV": -5.06, "lower_mark_eV": -6.0, "upper_mark_eV": -3.9}}, "states_at_the_fermi_level_per_eV_per_atom": 0.24, "mean_states_per_eV_per_atom_in_ranges_from_the_fermi_level": {"−1.5 to 0 eV": 0.48, "−0.3 to 0 eV": 0.26, "0 to 0.3 eV": 0.31, "0 to 1.5 eV": 0.48}, "shares_at_the_fermi_level_percent": {"Sc 3d": 41, "Nb 4d": 33, "In 5p": 15, "N 2p": 4, "In 5s": 3, "the rest": 4}, "states_at_the_fermi_level_per_eV_per_atom_of_its_element": {"Sc 3d": 0.29, "Nb 4d": 0.47, "In 5s": 0.028, "In 5p": 0.14, "N 2p": 0.034}}, "ground_state": {"method": "r²SCAN", "program": "our DFT code", "energy_above_hull_meV_per_atom": 47, "magnetic_order": "none"}, "notes_on_the_results": {"notes": ["Within 1.5 eV of the Fermi level the density of states, per eV and atom and averaged over about 0.1 eV, is highest (1.15) at −1.35 eV. It stays above half of that from −1.88 to −1.18 eV, which reaches beyond those 1.5 eV. Within 1.5 eV of the Fermi level it is lowest (0.23) at +0.05 eV."]}, "run_times": {"this_property": ["Our DFT code, r²SCAN single point with density of states (24 atoms, 192 k-points, 980-point k-mesh for the density of states): 1.7 min on 16 vCPUs (AMD EPYC)."]}}